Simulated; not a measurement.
{"title": "Electromigration barriers: the Ca adatom on Al2Ca(311)", "crystal": {"formula": "Al2Ca", "structure": "C15", "space group": "Fd-3m (227)", "r²SCAN conventional cell's edges in Å, and its angles": [7.983, 7.983, 7.983, 90.0, 90.0, 90.0]}, "face": "An ideal cut, bare and relaxed, with no search for a reconstruction or segregation. It has Ca outermost. Of this plane's 4 ideal cuts it's the lowest in r²SCAN, at the exact composition. Of the 5 densest lattice planes that were compared, this has the lowest r²SCAN surface energy, as the mean of a cut's two sides. Those cuts are all between whole layers. A face with only part of its top layer wasn't among them, and can be lower.", "method": "Plane-wave PAW DFT, in a periodic slab of 87 atoms, 10.3 Å thick, with its lowest layers held, about 15 Å of vacuum and a dipole correction, at the perfect crystal's lattice at 0 K, with no spin–orbit coupling or zero-point energy. The learned potential PET-MAD proposed the starting structures, and gives none of the values. Structures and vibrations are r²SCAN's, without spin, with 0.25 eV of Gaussian smearing and k-points about 0.25 Å⁻¹ apart. Energies are single points on an interpolated mesh that is twice as fine, extrapolated from 0.15 eV of smearing to none, each with a search for lower electronic and magnetic states at 0.37 Å⁻¹. PBEsol and RPBE take those structures, scaled to their own volumes of the crystal. The smooth cutoff's middle is 360 eV in r²SCAN and 360 eV in the others. The vibrations of form 3, the saddle of hop 3, the saddle of hop 5, the saddle of hop 6 and the saddle of hop 7 were run separately, in 18 minutes on an H100, and aren't among its listed runs.", "lab_check": "This method missed its lab check. The main method differed from 11 measured barriers of a metal's own adatom, on faces of Al, Cu, Ir, Rh and W, by 22% on average (9 too high), and gave no value for 1 more. Our limit for passing is 20%. Vacancies, formation energies and compounds' faces are unchecked.", "our_tests": "In r²SCAN, on pure metals, larger slabs moved 47 defects' easiest barriers on average by 5% of their mean size (0.29 eV at most, and 8 by over 10%), their formation energies by 10% (0.22 eV, and 22), and 39 activation energies by 4% (0.28 eV, and 7). Denser k-points moved barriers and activation energies by under 1% on average, and δD's prefactor by up to twofold. Compounds' faces weren't tested so. A search can miss a lower form or route. ", "about": "As this defect travels it carries 1 Ca atom with it. A migration barrier is the highest saddle of the lowest route found on which the defect advances without end, over the lowest form that has the same atoms, which needn't lie on that route. How much it carries depends on its number too, so the activation energy adds its formation energy, with atoms taken from or given to the bulk. That is an effective energy at 300 °C, with the chemical potentials that the bulk's single defects set at the exact composition. δD is its number per area in equilibrium, with its vibrations' entropy, times its diffusion coefficient and an atom's volume, on a terrace with no steps or thermal expansion. Neither δD nor the activation energy is given where it forms for under 0.15 eV in this slab, since a face with so cheap a defect wouldn't stay as it was cut. Rates are from classical harmonic transition-state theory, with the forms in equilibrium with each other, and are poor for barriers under about 0.15 eV. All methods use r²SCAN's vibrations of all the free atoms, in which any mode under 0.8 THz counts as that, but for a saddle's unstable one. Diffusion is that of a walk on the listed hops. A hop with no prefactor of its own takes that of r²SCAN's limiting one, and a form with no vibrations of its own takes the entropy of r²SCAN's lowest. The walk's count of parallel paths can be threefold off. The temperatures stand for a working chip, an accelerated test and the hottest step in making its wiring, at zero pressure. The current's force isn't calculated here. Lengths are in Å, volumes in Å³, charges in e and moments in μB. Bader charges are rough, and are left out where the program found their basins unstable.", "search": {"about": "The potential tried the extra atom's hops, alone and in exchange with a neighbour. The defect could have at most two further misplaced atoms or empty sites, within about 5 Å, and no deeper than 1.6 Å. That width left out its displaced neighbours. It sought no saddle over 7 eV. r²SCAN screened the likely hops by single points, and refined the lowest routes by climbing-image elastic bands.", "on the potential": {"forms": 10, "elastic bands": 152}, "in r²SCAN": {"single points": 22, "relaxations": 5, "elastic bands": 10}}, "effective formation energy of its lowest form, eV": {"RPBE": 0.2}, "supercell": [[8.4672, -9.3608, 0.0], [8.4672, 9.3608, 0.0], [0.0, 0.0, 25.0]], "top layers of the clean face, in r²SCAN": {"Al": {"mean Bader charge": -0.76}, "Ca": {"mean Bader charge": 1.32}}, "forms, with energies over each method's lowest": [{"form": 1, "energy, eV": {"r²SCAN": 0.0, "PBEsol": 0.0, "RPBE": 0.0}, "in r²SCAN": {"parts": [{"part": "Ca adatom", "height over the top": 1.4, "straight beneath": "Ca, 3.9 down", "neighbours": {"Al": "2 at 3.08, 1 at 3.15", "Ca": "2 at 3.69"}, "Bader charge": 1.19}], "structure": {"elements, in order": "Al24Ca12Al33Ca19", "positions": [[4.2336, 1.2765, 6.8009], [1.4112, 1.2765, 6.8009], [5.6448, 5.9569, 6.8009], [5.6448, 3.4039, 8.0043], [7.056, 5.5314, 9.2078], [12.7008, -3.8294, 9.2078], [5.6448, 0.851, 9.2078], [11.2896, -1.7019, 10.4113], [9.8784, 1.2765, 6.8009], [7.056, 1.2765, 6.8009], [11.2896, 5.9569, 6.8009], [11.2896, 3.4039, 8.0043], [4.2336, -3.8294, 9.2078], [9.8784, 5.5314, 9.2078], [11.2896, 0.851, 9.2078], [8.4672, 7.6589, 10.4113], [15.5232, 1.2765, 6.8009], [12.7008, 1.2765, 6.8009], [8.4672, -3.4039, 6.8009], [8.4672, -5.9569, 8.0043], [9.8784, -3.8294, 9.2078], [7.056, -3.8294, 9.2078], [8.4672, -8.5098, 9.2078], [5.6448, -1.7019, 10.4113], [11.2896, -5.1059, 6.5], [11.2896, -1.7019, 7.1017], [14.112, -0.851, 8.9069], [2.8224, 2.553, 9.5087], [8.4672, 4.2549, 6.5], [8.4672, 7.6589, 7.1017], [2.8224, -0.851, 8.9069], [8.4672, 2.553, 9.5087], [5.6448, -5.1059, 6.5], [5.6448, -1.7019, 7.1017], [8.4672, -0.851, 8.9069], [14.112, 2.553, 9.5087], [1.4059, 0.4313, 11.6035], [4.2354, 0.4385, 11.623], [11.2802, -4.2515, 11.6289], [2.8203, 2.5739, 12.8193], [12.6956, -4.6763, 14.0908], [9.8804, -4.6597, 14.0808], [2.7878, 0.021, 14.0065], [14.1121, -2.629, 15.3432], [15.5057, -0.4777, 16.2841], [12.718, -0.4778, 16.2835], [5.6454, 4.2041, 16.4614], [7.0542, 0.4383, 11.6229], [9.8836, 0.4313, 11.6036], [8.4766, 5.1094, 11.6289], [8.4691, 2.5737, 12.8188], [9.8762, 4.7008, 14.081], [7.0615, 4.6849, 14.0903], [8.502, 0.021, 14.0064], [2.8103, -2.5316, 15.3013], [4.1411, -0.3852, 16.4106], [1.3202, -0.4664, 16.2869], [11.3214, 4.3077, 16.3924], [12.7063, 0.4327, 11.5981], [15.5176, 0.4328, 11.5981], [5.6445, -4.2353, 11.6458], [14.1119, 2.5892, 12.8215], [7.0382, -4.6322, 14.0843], [4.251, -4.6327, 14.085], [14.1119, 0.0775, 13.9902], [8.4796, -2.5319, 15.3006], [9.9694, -0.4667, 16.2869], [7.1478, -0.3854, 16.4107], [8.4344, -5.0528, 16.3924], [5.6447, 3.4091, 11.3655], [14.112, -2.5526, 11.9069], [11.3175, -1.7282, 13.6883], [5.6454, 1.7285, 14.3361], [2.7153, 2.4818, 16.1667], [11.2885, -3.3872, 16.8269], [11.2918, 3.4196, 11.3523], [2.826, -2.5302, 11.906], [8.4392, 7.6326, 13.6881], [11.3193, 1.7352, 14.2737], [8.5745, 2.4815, 16.1673], [8.4686, 5.9739, 16.8267], [8.465, -5.9412, 11.3521], [8.4634, -2.5304, 11.9061], [5.6449, -1.6676, 13.759], [8.4375, -7.6254, 14.2735], [14.1116, 2.4916, 16.2531], [5.6447, -3.3024, 16.8408], [5.6441, 1.5971, 18.2265]]}}}, {"form": 2, "energy, eV": {"r²SCAN": 0.23, "PBEsol": 0.19, "RPBE": 0.18}, "in r²SCAN": {"parts": [{"part": "Ca adatom", "height over the top": 1.61, "straight beneath": "Al, 3.2 down", "neighbours": {"Al": "2 at 3.09, 1 at 3.18, 1 at 3.34", "Ca": "2 at 3.59"}, "moment": 0.17}]}}, {"form": 3, "energy, eV": {"r²SCAN": 0.24, "PBEsol": 0.3, "RPBE": 0.19}, "in r²SCAN": {"parts": [{"part": "Ca on Al's site", "site's depth under the top": 0.5}, {"part": "Al adatom", "height over the top": 0.98, "straight beneath": "Al, 2.7 down", "neighbours": {"Al": "1 at 2.66, 1 at 2.75, 1 at 2.83", "Ca": "1 at 3.02, 1 at 3.17, 1 at 3.19"}}], "the parts' distances from each other, from an antisite's lattice site": [2.99], "other atoms far off any site, with that distance": [["Ca", 1.11]], "its vibrations' entropy over form 1's, in k": -0.2, "its share of these defects at 300 °C": 0.01}}, {"form": 4, "energy, eV": {"r²SCAN": 0.72, "PBEsol": 0.85, "RPBE": 0.64}, "in r²SCAN": {"parts": [{"part": "Ca vacancy", "site's depth under the top": 0.6}, {"part": "Ca on Al's site", "site's depth under the top": 0.5}, {"part": "Al adatom", "height over the top": 0.97, "straight beneath": "Al, 2.7 down", "neighbours": {"Al": "1 at 2.66, 1 at 2.74, 1 at 2.81", "Ca": "1 at 3.13, 1 at 3.15, 1 at 3.22"}}, {"part": "Ca adatom", "height over the top": 1.26, "straight beneath": "Ca, 3.7 down", "neighbours": {"Al": "1 at 3.03, 1 at 3.11, 1 at 3.22", "Ca": "1 at 3.66, 1 at 3.81"}}], "the parts' distances from each other, from an antisite's lattice site": [3.25, 5.18, 3.22, 2.89, 4.81, 4.85], "other atoms far off any site, with that distance": [["Ca", 1.08]]}}, {"form": 5, "energy, eV": {"r²SCAN": 0.81, "PBEsol": 0.86, "RPBE": 0.68}, "in r²SCAN": {"parts": [{"part": "Al vacancy", "site's depth under the top": 0.5}, {"part": "Al adatom", "height over the top": 0.91, "straight beneath": "Al, 2.7 down", "neighbours": {"Al": "1 at 2.66, 1 at 2.71, 1 at 2.82", "Ca": "1 at 3.15, 1 at 3.21"}}, {"part": "Ca adatom", "height over the top": 1.41, "straight beneath": "Ca, 3.9 down", "neighbours": {"Al": "1 at 3.07, 1 at 3.10, 1 at 3.18", "Ca": "1 at 3.68, 1 at 3.71, 1 at 3.88"}}], "the parts' distances from each other": [2.78, 5.06, 4.84]}}], "hops, with energies likewise": [{"hop": 1, "from form": 3, "to form": 1, "moves": ["Al goes 2.95 Å, from off the sites to Al's site", "Ca goes 2.28 Å"], "saddle, eV": {"r²SCAN": 0.74, "PBEsol": 0.79, "RPBE": 0.65}}, {"hop": 2, "from form": 1, "to form": 5, "moves": ["Al goes 2.83 Å, from Al's site to off the sites"], "saddle, eV": {"r²SCAN": 0.92, "PBEsol": 0.93, "RPBE": 0.78}}, {"hop": 3, "from form": 3, "to form": 4, "moves": ["Ca goes 3.21 Å, from Ca's site to off the sites"], "saddle, eV": {"r²SCAN": 0.97, "PBEsol": 1.03, "RPBE": 0.83}, "r²SCAN Vineyard prefactor from form 1, THz": 7.2}, {"hop": 4, "from form": 2, "to form": 2, "moves": ["Ca goes 3.37 Å, from Ca's site to off the sites", "Ca goes 3.37 Å, from off the sites to Ca's site"], "saddle, eV": {"r²SCAN": 0.95, "PBEsol": 1.0, "RPBE": 0.87}, "r²SCAN Vineyard prefactor from form 1, THz": 18.0}, {"hop": 5, "from form": 1, "to form": 1, "moves": ["Ca goes 3.52 Å, from off the sites to Ca's site", "Ca goes 3.52 Å, from Ca's site to off the sites"], "saddle, eV": {"r²SCAN": 1.03, "PBEsol": 1.12, "RPBE": 0.96}, "r²SCAN Vineyard prefactor from form 1, THz": 33.0}, {"hop": 6, "from form": 1, "to form": 2, "moves": ["Ca goes 4.76 Å"], "saddle, eV": {"r²SCAN": 1.04, "PBEsol": 0.99, "RPBE": 0.93}, "r²SCAN Vineyard prefactor from form 1, THz": 28.0}, {"hop": 7, "from form": 5, "to form": 4, "moves": ["Ca goes 2.66 Å, from Ca's site to off the sites"], "saddle, eV": {"r²SCAN": 1.06, "PBEsol": 1.12, "RPBE": 0.94}, "r²SCAN Vineyard prefactor from form 1, THz": 26.0}, {"hop": 8, "from form": 2, "to form": 1, "moves": ["Ca goes 5.54 Å"], "saddle, eV": {"r²SCAN": 1.2, "PBEsol": 1.23, "RPBE": 1.09}, "r²SCAN Vineyard prefactor from form 1, THz": 21.0}], "directions": {"along [0-11]": {"the hops in one period of r²SCAN's route, each in some orientation and sense": [4], "limiting hop": {"r²SCAN": 4, "PBEsol": 6, "RPBE": 4}, "migration barrier, eV": {"r²SCAN": 0.95, "PBEsol": 0.99, "RPBE": 0.87, "spread": "0.12 eV, or 12% of their mean size"}, "form 1 isn't on this route, whose barrier from its own lowest form is, in eV": {"r²SCAN": 0.71, "PBEsol": 0.81, "RPBE": 0.7}, "activation energy, with its formation, eV": {"r²SCAN": 1.26, "RPBE": 1.07, "spread": "0.19 eV, or 16% of their mean size"}, "rates": {"r²SCAN unstable mode, i THz": 1.0, "r²SCAN Vineyard prefactor from form 1, in the fixed cell, THz": 18.0, "prefactor in a method with another limiting hop or lowest form, from r²SCAN's vibrations of those, as used, THz": {"PBEsol": 28.0}, "log10 of the passages over one such saddle each way, per second, over the number of defects in the lowest form": {"100 °C": {"r²SCAN": 0.5, "PBEsol": 0.1, "RPBE": 1.5, "spread": 1.4}, "300 °C": {"r²SCAN": 4.9, "PBEsol": 4.7, "RPBE": 5.6, "spread": 0.9}, "400 °C": {"r²SCAN": 6.2, "PBEsol": 6.0, "RPBE": 6.7, "spread": 0.7}}}, "log10 of the defect's own diffusion coefficient at 300 °C, in cm²/s": {"r²SCAN": -9.4, "PBEsol": -9.7, "RPBE": -8.6}, "log10 of δD, in cm³/s": {"100 °C": {"r²SCAN": -25.7, "RPBE": -23.0, "spread": 2.7}, "300 °C": {"r²SCAN": -19.6, "RPBE": -17.9, "spread": 1.7}, "400 °C": {"r²SCAN": -17.9, "RPBE": -16.4, "spread": 1.5}}, "limiting saddle, in r²SCAN": {"moving atoms": [{"element": "Ca", "off the straight line": 0.25, "neighbours": {"Al": "1 at 3.04, 2 at 3.10, 1 at 3.54"}, "moment": 0.26}, {"element": "Ca", "off the straight line": 0.25, "neighbours": {"Al": "1 at 3.04, 2 at 3.10, 1 at 3.54"}, "moment": 0.26}], "structure": {"elements, in order": "Al24Ca12Al33Ca19", "positions": [[4.2336, 1.2765, 6.8009], [1.4112, 1.2765, 6.8009], [5.6448, 5.9569, 6.8009], [5.6448, 3.4039, 8.0043], [7.056, 5.5314, 9.2078], [12.7008, -3.8294, 9.2078], [5.6448, 0.851, 9.2078], [11.2896, -1.7019, 10.4113], [9.8784, 1.2765, 6.8009], [7.056, 1.2765, 6.8009], [11.2896, 5.9569, 6.8009], [11.2896, 3.4039, 8.0043], [4.2336, -3.8294, 9.2078], [9.8784, 5.5314, 9.2078], [11.2896, 0.851, 9.2078], [8.4672, 7.6589, 10.4113], [15.5232, 1.2765, 6.8009], [12.7008, 1.2765, 6.8009], [8.4672, -3.4039, 6.8009], [8.4672, -5.9569, 8.0043], [9.8784, -3.8294, 9.2078], [7.056, -3.8294, 9.2078], [8.4672, -8.5098, 9.2078], [5.6448, -1.7019, 10.4113], [11.2896, -5.1059, 6.5], [11.2896, -1.7019, 7.1017], [14.112, -0.851, 8.9069], [2.8224, 2.553, 9.5087], [8.4672, 4.2549, 6.5], [8.4672, 7.6589, 7.1017], [2.8224, -0.851, 8.9069], [8.4672, 2.553, 9.5087], [5.6448, -5.1059, 6.5], [5.6448, -1.7019, 7.1017], [8.4672, -0.851, 8.9069], [14.112, 2.553, 9.5087], [1.4035, 0.4228, 11.612], [4.2319, 0.4342, 11.6145], [11.2766, -4.2549, 11.6229], [2.8111, 2.5626, 12.8174], [12.6445, -4.6731, 14.0384], [9.8665, -4.6578, 14.0578], [2.8385, 0.0313, 14.0159], [14.0548, -2.5727, 15.1686], [15.5501, -0.4023, 16.2863], [12.7351, -0.546, 16.4294], [5.5269, 4.2671, 16.3568], [7.0617, 0.4468, 11.6176], [9.8727, 0.4468, 11.6176], [8.4672, 5.1209, 11.6385], [8.4672, 2.5996, 12.8424], [9.8947, 4.6839, 14.0935], [7.0397, 4.6838, 14.0935], [8.4672, 0.097, 14.0217], [2.8796, -2.5727, 15.1685], [4.1993, -0.546, 16.4294], [1.3845, -0.4023, 16.2863], [11.4075, 4.267, 16.3568], [12.7025, 0.4342, 11.6145], [15.5308, 0.4228, 11.612], [5.6578, -4.2549, 11.6229], [14.1233, 2.5627, 12.8174], [7.0678, -4.6578, 14.0579], [4.2899, -4.6731, 14.0384], [14.0958, 0.0314, 14.016], [8.4672, -2.5398, 15.2938], [9.8684, -0.3994, 16.3347], [7.0659, -0.3994, 16.3346], [8.4672, -5.0926, 16.3716], [5.6345, 3.4053, 11.3497], [14.1052, -2.5414, 11.8942], [11.2621, -1.6798, 13.7069], [5.6413, 1.7412, 14.3313], [2.7957, 2.468, 16.2525], [11.2375, -3.3708, 16.7864], [11.2999, 3.4053, 11.3497], [2.8291, -2.5414, 11.8941], [8.4672, 7.5826, 13.807], [11.2931, 1.7412, 14.3313], [8.4672, 2.7009, 16.3607], [10.4645, 6.6302, 18.1353], [8.4672, -5.9574, 11.3397], [8.4672, -2.5313, 11.8884], [5.6722, -1.6798, 13.707], [8.4672, -7.6374, 14.2777], [14.1387, 2.4679, 16.2526], [5.6968, -3.3709, 16.7864], [6.4697, 6.6304, 18.1354]]}}}, "across [0-11]": {"the hops in one period of r²SCAN's route, each in some orientation and sense": [8, 6], "limiting hop": {"r²SCAN": 8, "PBEsol": 8, "RPBE": 8}, "migration barrier, eV": {"r²SCAN": 1.2, "PBEsol": 1.23, "RPBE": 1.09, "spread": "0.14 eV, or 12% of their mean size"}, "activation energy, with its formation, eV": {"r²SCAN": 1.51, "RPBE": 1.29, "spread": "0.22 eV, or 16% of their mean size"}, "rates": {"r²SCAN unstable mode, i THz": 1.1, "r²SCAN Vineyard prefactor from form 1, in the fixed cell, THz": 21.0, "log10 of the passages over one such saddle each way, per second, over the number of defects in the lowest form": {"100 °C": {"r²SCAN": -2.9, "PBEsol": -3.3, "RPBE": -1.4, "spread": 1.9}, "300 °C": {"r²SCAN": 2.8, "PBEsol": 2.5, "RPBE": 3.7, "spread": 1.2}, "400 °C": {"r²SCAN": 4.4, "PBEsol": 4.1, "RPBE": 5.1, "spread": 1.0}}}, "log10 of the defect's own diffusion coefficient at 300 °C, in cm²/s": {"r²SCAN": -11.3, "PBEsol": -11.6, "RPBE": -10.4}, "log10 of δD, in cm³/s": {"100 °C": {"r²SCAN": -28.7, "RPBE": -25.7, "spread": 3.0}, "300 °C": {"r²SCAN": -21.5, "RPBE": -19.6, "spread": 1.9}, "400 °C": {"r²SCAN": -19.6, "RPBE": -17.9, "spread": 1.7}}, "limiting saddle, in r²SCAN": {"moving atoms": [{"element": "Ca", "off the straight line": 0.86, "neighbours": {"Al": "1 at 2.94, 1 at 4.37", "Ca": "2 at 3.92"}, "Bader charge": 0.49}], "structure": {"elements, in order": "Al24Ca12Al33Ca19", "positions": [[4.2336, 1.2765, 6.8009], [1.4112, 1.2765, 6.8009], [5.6448, 5.9569, 6.8009], [5.6448, 3.4039, 8.0043], [7.056, 5.5314, 9.2078], [12.7008, -3.8294, 9.2078], [5.6448, 0.851, 9.2078], [11.2896, -1.7019, 10.4113], [9.8784, 1.2765, 6.8009], [7.056, 1.2765, 6.8009], [11.2896, 5.9569, 6.8009], [11.2896, 3.4039, 8.0043], [4.2336, -3.8294, 9.2078], [9.8784, 5.5314, 9.2078], [11.2896, 0.851, 9.2078], [8.4672, 7.6589, 10.4113], [15.5232, 1.2765, 6.8009], [12.7008, 1.2765, 6.8009], [8.4672, -3.4039, 6.8009], [8.4672, -5.9569, 8.0043], [9.8784, -3.8294, 9.2078], [7.056, -3.8294, 9.2078], [8.4672, -8.5098, 9.2078], [5.6448, -1.7019, 10.4113], [11.2896, -5.1059, 6.5], [11.2896, -1.7019, 7.1017], [14.112, -0.851, 8.9069], [2.8224, 2.553, 9.5087], [8.4672, 4.2549, 6.5], [8.4672, 7.6589, 7.1017], [2.8224, -0.851, 8.9069], [8.4672, 2.553, 9.5087], [5.6448, -5.1059, 6.5], [5.6448, -1.7019, 7.1017], [8.4672, -0.851, 8.9069], [14.112, 2.553, 9.5087], [1.4108, 0.4373, 11.6118], [4.2317, 0.4378, 11.6105], [11.2861, -4.2448, 11.6313], [2.8186, 2.5783, 12.8239], [12.6756, -4.6492, 14.0454], [9.8826, -4.6687, 14.0984], [2.8271, 0.0607, 14.0103], [14.1119, -2.6047, 15.3399], [15.5223, -0.4812, 16.3296], [12.7016, -0.4812, 16.3296], [5.6448, 4.2044, 16.316], [7.0579, 0.4378, 11.6105], [9.8788, 0.4373, 11.6118], [8.4706, 5.1161, 11.6313], [8.471, 2.5783, 12.8238], [9.8741, 4.6922, 14.0984], [7.0811, 4.7117, 14.0454], [8.4625, 0.0607, 14.0103], [2.8343, -2.5805, 15.3052], [4.2408, -0.4638, 16.3166], [1.4231, -0.4592, 16.3137], [11.3135, 4.2574, 16.3934], [12.7019, 0.4298, 11.6138], [15.5221, 0.4298, 11.6138], [5.6448, -4.2547, 11.6423], [14.112, 2.5737, 12.825], [7.0413, -4.6636, 14.0791], [4.2483, -4.6635, 14.0791], [14.112, 0.0637, 14.0165], [8.4552, -2.5806, 15.3052], [9.8664, -0.4592, 16.3136], [7.0488, -0.4638, 16.3166], [8.4431, -5.1034, 16.3935], [5.6448, 3.4187, 11.3554], [14.112, -2.5348, 11.9048], [11.2878, -1.7081, 13.7202], [5.6448, 1.7285, 14.2878], [2.8309, 2.4751, 16.3045], [11.2529, -3.3801, 16.8377], [11.2939, 3.4092, 11.3562], [2.8262, -2.5349, 11.8994], [8.469, 7.6527, 13.7202], [11.2868, 1.7293, 14.3114], [8.4586, 2.4751, 16.3044], [8.5037, 5.9808, 16.8378], [8.4628, -5.9516, 11.3563], [8.4633, -2.5349, 11.8994], [5.6448, -1.7075, 13.7116], [8.4699, -7.6315, 14.3115], [14.1119, 2.4555, 16.2616], [5.6448, -3.3773, 16.8217], [5.6443, 4.7373, 19.2108]]}}}}, "for reference, copper's adatom on (111), calculated alike": {"migration barrier, eV": {"r²SCAN": 0.05, "PBEsol": 0.05, "RPBE": 0.05}, "activation energy, with its formation, eV": {"r²SCAN": 0.94, "PBEsol": 0.99, "RPBE": 0.75}}, "doubts": ["Some of these results are doubtful; see the notes after them."], "notes_on_the_results": {"doubts": ["The search found other magnetic states, lower by up to 0.07 eV in r²SCAN. Their energies are used, but their structures weren't relaxed again. r²SCAN tends to overstate metals' magnetism.", "In r²SCAN the Al adatom on (311) forms for under 0.15 eV, so in equilibrium this face wouldn't stay as it was cut."]}, "run_times": ["r²SCAN relaxation of the crystal, and its stresses in each functional, in the DFT code (6 atoms): 47 s on 16 vCPUs (AMD EPYC).", "r²SCAN relaxation of the clean face in the DFT code (29 atoms): 19 s on 16 vCPUs (Intel Xeon).", "r²SCAN relaxation, 3 runs (87 to 88 atoms): 23 to 40 s each on 16 vCPUs (AMD EPYC, Intel Xeon).", "r²SCAN single point, with a search for lower electronic states, in the DFT code, 6 runs (87 to 88 atoms): 217 to 3,710 s each on 16 vCPUs (AMD EPYC, Intel Xeon).", "PBEsol single point, with a search for lower electronic states, in the DFT code, 6 runs (87 to 88 atoms): 108 to 219 s each on 16 vCPUs (AMD EPYC, Intel Xeon).", "RPBE single point, with a search for lower electronic states, in the DFT code, 6 runs (87 to 88 atoms): 74 to 1,070 s each on 16 vCPUs (AMD EPYC, Intel Xeon).", "r²SCAN vibrations in the DFT code (87 atoms): 1,755 s on 16 vCPUs (Intel Xeon).", "search for forms and paths on a learned potential, 2 runs (88 atoms): 740 to 787 s each on 16 vCPUs (AMD EPYC).", "r²SCAN single points on proposed structures in the DFT code, 3 runs (88 atoms): 99 to 250 s each on 16 vCPUs (AMD EPYC, Intel Xeon).", "r²SCAN climbing-image elastic band in the DFT code, 4 runs (88 atoms): 260 to 747 s each on 16 vCPUs (AMD EPYC, Intel Xeon).", "r²SCAN vibrations, for some of the atoms, in the DFT code, 2 runs (88 atoms): 1,481 to 3,182 s each on 16 vCPUs (AMD EPYC, Intel Xeon).", "r²SCAN vibrations, for some of the atoms, in the DFT code, 4 runs (88 atoms): 63 to 77 s each on one H100.", "r²SCAN single points on proposed structures in the DFT code, 2 runs (88 atoms): 10 to 20 s each on one H100.", "r²SCAN relaxation, 3 runs (88 atoms): 8 to 9 s each on one H100.", "r²SCAN climbing-image elastic band in the DFT code, 6 runs (88 atoms): 17 to 24 s each on one H100.", "r²SCAN single point, with a search for lower electronic states, in the DFT code, 8 runs (88 atoms): 15 to 60 s each on one H100.", "PBEsol single point, with a search for lower electronic states, in the DFT code, 8 runs (88 atoms): 13 to 19 s each on one H100.", "RPBE single point, with a search for lower electronic states, in the DFT code, 8 runs (88 atoms): 13 to 23 s each on one H100."]}